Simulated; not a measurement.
{"formula": "CaMg2I6", "space_group": "C2/m", "property": "band gap", "method": {"name": "HSE06, without phonons or spin–orbit coupling, but for the values that name the coupling", "program": "dft"}, "notes": ["The change that spin–orbit coupling makes to the gap is from HSE06 made self-consistent with it.", "Coordinates of k are in the reciprocal axes of the conventional cell."], "caution": "The crystal's structure or ground state is in some doubt; see the notes after the results.", "values": {"band_gap_eV": 4.47, "gap_type": "direct", "valence_top_at": "Γ", "conduction_bottom_at": "Γ", "least_direct_gap_eV": 4.47, "band_gap_with_spin_orbit_eV": 4.12, "least_direct_gap_with_spin_orbit_eV": 4.12}, "structure": {"cell": {"a": 15.767, "b": 4.245, "c": 10.141, "beta": 105.09}, "sites": [["Ca", "2a", 0, 0, 0], ["Mg", "4i", 0.3315, 0, 0.6624], ["I", "4i", 0.0357, 0, 0.3161], ["I", "4i", 0.3017, 0, 0.3656], ["I", "4i", 0.3533, 0, 0.9594]], "relaxed_in": "r²SCAN+rVV10", "starting_structure": "a calculated one from the Alexandria database"}, "ground_state": {"method": "r²SCAN+rVV10", "program": "dft", "energy_above_hull_meV_per_atom": 11, "band_gap_eV": 4.01, "band_gap_with_spin_orbit_eV": 3.69, "magnetic_order": "none"}, "notes_on_the_results": {"notes": ["The conduction bands are as low at a point near k = (0.96, 0.44, −0.09), to within 0.01 eV.", "The remaining notes are on the crystal's structure and ground state.", "Learned potentials relaxed some other structures of this formula and put them higher, and DFT didn't calculate them, so one may still be lower."], "on_the_method": {"known_error": "In our tests on ten ionic halides to which it gave 4 to 6 eV, HSE06 was 1.1 to 2.6 eV narrower than the measured band gap."}}, "run_times": {"this_property": ["HSE06 single point with band energies, 2 runs (9 atoms): 13 s (15 k-points, bands at 2 k-points) and 24 s (25 k-points, bands at 7 k-points) on 16 vCPUs (Intel Xeon).", "HSE06+SOC single point with band energies (9 atoms, 15 k-points, bands at 2 k-points): 2.3 min on 16 vCPUs (Intel Xeon).", "Together these used 47 vCPU-minutes."]}}